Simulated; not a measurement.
{"formula": "K2UZrS6", "space_group": "P2_1/c", "property": "orbital make-up of the electronic states", "method": {"name": "r²SCAN+rVV10, with Löwdin's projections of the states", "program": "our DFT code", "known_error": "In our tests on 61 crystals, our DFT code and VASP agreed within 0.05 eV on a centre and 1 point on a share nine times in ten, but another choice of orbitals often changes a share by 10 to 60% of itself, and typically moves a centre by 0.1 eV, or by 0.3 for an early metal's d and 0.7 for a metal's p."}, "notes": ["Our DFT code projects the states on free atoms' orbitals, made orthogonal by Löwdin's method, and our own script averages over energy, so counts and shares are approximate.", "A shell's centre is the mean energy of the middle 80% of its filled states, over all its element's atoms, and its marks are the means around their 10% and 90% points. Its count includes its share of the bonds, so a formally empty shell has one too.", "Energies are from the valence-band top, and states are counted down to −12 eV, or −17 for K 3p, U 6d, Zr 4d and S 3p. A shell may have gaps between its marks, so its centre is a mean and needn't be a level. Weight in a distant band can pull a mark far out, and the centre too.", "In reality the 5f states of U are much changed by spin–orbit coupling and by correlation, which are left out, so their figures are only a rough guide.", "The shares of the highest filled and the lowest empty state are means over any states that are degenerate with them. Those within 0.3 eV can differ, since a flatter band nearby can outweigh that state.", "The rest of the states lies in shells that aren't named, such as most elements' outer s, or in no orbital, as between the atoms. Most metals' empty p shells aren't projected on, so their neighbours' counts and shares take in part of that weight.", "The d shell of U is wide enough to take in part of the neighbours' states, so its weight in the filled states can be too high.", "The remaining notes are on the crystal's structure and ground state.", "With spin–orbit coupling a gap in r²SCAN+rVV10 is usually too narrow, so it needn't be nearer the real one than the gap without."], "caution": "The crystal's structure or ground state is in some doubt; see the notes after the results.", "values": {"filled_shells": {"K 3p": {"electrons_per_atom": 6.0, "centre_eV": -12.82, "lower_mark_eV": -13.0, "upper_mark_eV": -12.4}, "U 6d": {"electrons_per_atom": 3.0, "centre_eV": null, "lower_mark_eV": null, "upper_mark_eV": -1.9}, "U 5f": {"electrons_per_atom": 2.8, "centre_eV": -1.59, "lower_mark_eV": -2.7, "upper_mark_eV": -0.9}, "Zr 4d": {"electrons_per_atom": 2.6, "centre_eV": null, "lower_mark_eV": null, "upper_mark_eV": -1.7}, "S 3p": {"electrons_per_atom": 4.6, "centre_eV": -2.07, "lower_mark_eV": -3.6, "upper_mark_eV": -0.5}}, "shares_within_0.3_eV_of_the_valence_band_top_percent": {"S 3p": 95, "U 5f": 2, "Zr 4d": 1, "the rest": 2}, "shares_within_0.3_eV_of_the_conduction_band_bottom_percent": {"U 5f": 87, "Zr 4d": 6, "S 3p": 5, "U 6d": 1, "the rest": 1}, "shares_of_the_highest_filled_state_percent": {"S 3p": 98, "Zr 4d": 1, "the rest": 2}, "shares_of_the_lowest_empty_state_percent": {"U 5f": 86, "Zr 4d": 12, "S 3p": 1, "the rest": 1}}, "structure": {"cell": {"a": 7.064, "b": 7.092, "c": 12.278, "beta": 125.07}, "sites": [["K", "4e", 0.2564, 0.0311, 0.7504], ["U", "2a", 0, 0, 0], ["Zr", "2d", 0.5, 0, 0.5], ["S", "4e", 0.1955, 0.0043, 0.2497], ["S", "4e", 0.2419, 0.7155, 0.0273], ["S", "4e", 0.3124, 0.215, 0.0278]], "relaxed_in": "r²SCAN+rVV10", "starting_structure": "a calculated one from the Alexandria database"}, "ground_state": {"method": "r²SCAN+rVV10", "program": "our DFT code", "energy_above_hull_meV_per_atom": 75, "magnetic_order": "none"}, "notes_on_the_results": {"notes": ["Part of U 6d lies far down, among the s bands, which pull its lower mark down to −12.1 eV, and can pull its centre too, which comes out at −4.73 eV, so neither is given as a value.", "Part of Zr 4d lies far down, among the s bands, which pull its lower mark down to −10.0 eV, and can pull its centre too, which comes out at −3.44 eV, so neither is given as a value.", "The highest energy at which K 3p holds most of the states is −12.68 eV, with no empty range between that and the next filled states.", "The remaining notes are on the crystal's structure and ground state.", "At its size, the gap in r²SCAN+rVV10 is typically 20 to 40% too narrow, by our tests, and can be under half the real one."]}, "run_times": {"this_property": ["Our DFT code, r²SCAN+rVV10 single point with density of states (20 atoms, 48 k-points, 384-point k-mesh for the density of states): 1.7 min on 16 vCPUs (Intel Xeon)."]}}